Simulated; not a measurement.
{"formula": "ThP2O6F2", "space_group": "P-3m1", "property": "effective masses", "method": {"name": "r²SCAN+rVV10 without spin–orbit coupling or phonons, as the bare bands' conductivity masses, averaged over each edge's carriers at 300 K", "program": "The DFT code and BoltzTraP2 26.3.1"}, "notes": ["A carrier's mass is the harmonic mean over directions.", "The distance to the next band is the least at one k-point, among the states within 0.1 eV of the edge.", "In reality an actinide's 5f bands are much changed by spin–orbit coupling and by correlation, which are left out, so the figures for any edge that is made of them are only a rough guide.", "The remaining notes are on the crystal's structure and ground state.", "The gap in r²SCAN+rVV10 is typically 20 to 30% too narrow, by our tests."], "caution": "Some of these results are doubtful; see the notes after them.", "structure": {"cell": {"a": 5.881, "c": 5.13}, "sites": [["Th", "1a", 0, 0, 0], ["P", "2d", "1/3", "2/3", 0.3189], ["O", "6i", 0.1901, 0.8099, 0.2415], ["F", "2d", "1/3", "2/3", 0.6228]], "relaxed_in": "r²SCAN+rVV10", "starting_structure": "a calculated one, made by putting other elements into a structure from the Materials Project or the Crystallography Open Database and relaxing it with the learned potential PET-OMat"}, "values": {"electron_mass_mₑ": 7.6, "electron_masses_by_direction_mₑ": {"in the ab plane": 6.6, "along c": 11}, "electron_density_of_states_mass_mₑ": 7.3, "effective_density_of_conduction_states_at_300_K_per_cm3": 4.9e+20, "conduction_bottom_at": "A", "distance_to_the_next_conduction_band_eV": 0.09, "hole_mass_mₑ": 3.0, "hole_masses_by_direction_mₑ": {"in the ab plane": 2.4, "along c": 5.3}, "hole_density_of_states_mass_mₑ": 2.9, "effective_density_of_valence_states_at_300_K_per_cm3": 1.3e+20, "valence_top_at": "Γ", "distance_to_the_next_valence_band_eV": 0.44}, "ground_state": {"method": "r²SCAN+rVV10", "program": "dft", "energy_above_hull_meV_per_atom": 31, "magnetic_order": "none"}, "notes_on_the_results": {"notes": ["HSE06 puts the conduction bottom at Γ, so the electrons' masses may differ from these.", "The remaining notes are on the crystal's structure and ground state.", "The crystal's relaxation moved far from the starting structure."], "on_the_method": {"known_error": "We have no test on bands as narrow as its electrons', whose masses depend strongly on the functional, and whose real carriers often hop as small polarons."}}, "run_times": {"this_property": ["r²SCAN+rVV10 single point with band energies, 2 runs (11 atoms, 80 k-points): 13 s (bands at 51 k-points) and 13 s (bands at 26 k-points) on 4 vCPUs (Intel Xeon).", "r²SCAN+rVV10 single point with band energies, 3 runs (11 atoms, 80 k-points): from 9 s to 12 s (both of those: bands at 320 k-points) on 16 vCPUs (Intel Xeon), summing to 32 s.", "BoltzTraP2, band interpolation and Boltzmann transport (11 atoms, 6 bands, 140 irreducible k-points): 8 s on 4 vCPUs (AMD EPYC).", "Together these used 11 vCPU-minutes."]}}